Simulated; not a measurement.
{"formula": "InVO4", "space_group": "P2/c", "property": "pair of antisites", "of": {"defect": "In and V on each other's sites", "charge": 0}, "method": {"name": "r²SCAN supercell, relaxed in a fixed cell", "program": "dft", "known_error": "It wasn't checked against measurement; in our tests larger cells changed it by up to 0.52 eV, and may change it by more where the two atoms aren't neighbours or leave their sites."}, "notes": ["Two nearby atoms of unlike elements, from among In and V, were exchanged in a supercell of 96 atoms that repeats every 11.0 Å, and all atoms were relaxed in the fixed cell.", "Only the neutral defect was calculated, though in a crystal with a gap a charged one may cost less.", "The remaining notes are on the crystal's structure and ground state.", "A real form can lie above another if it is made at high pressure or temperature. DFT can also misrank two forms, as r²SCAN puts rutile above anatase, and hcp Co above bcc.", "The gap in r²SCAN is typically 20 to 30% too narrow, by our tests."], "structure": {"cell": {"a": 4.737, "b": 5.632, "c": 4.942, "beta": 92.15}, "sites": [["In", "2e", 0, 0.2005, 0.25], ["V", "2f", 0.5, 0.6809, 0.25], ["O", "4g", 0.2515, 0.1235, 0.611], ["O", "4g", 0.2897, 0.4032, 0.0441]], "relaxed_in": "r²SCAN", "starting_structure": "a calculated one from the Materials Project"}, "values": {"energy_to_exchange_two_nearby_atoms_eV": 1.39}, "ground_state": {"method": "r²SCAN", "program": "dft", "energy_above_hull_meV_per_atom": 57, "magnetic_order": "none"}, "notes_on_the_results": {"notes": ["The cheapest pair is In–V (3.42 Å), whose exchange takes 1.39 eV.", "The mean distance to the atoms that were nearest to each site goes from 2.18 to 1.96 Å with V on In's site (6 O, which end at 1.67 to 2.38 Å) and from 1.79 to 2.09 Å with In on V's site (4 O). Those atoms are each site's nearest before the swap, and needn't be so afterwards. The distances that shorten by 0.4 Å or more, to under 3.6 Å, are 2 O–V from 2.12 to 1.71 Å, 2 O–O from 3.08 to 2.65 Å, 2 O–O from 3.23 to 2.74 Å and 1 O–O from 3.48 to 2.77 Å.", "The crystal's gap in r²SCAN is 1.98 eV, and the swap leaves no level deep in it, and no free electrons or holes.", "A learned potential (PET-OMat) gave DFT its first guesses, and found no other low minimum by pushing the atoms around this pair, leaving aside any in which it goes back. Also relaxed: In–V (3.76 Å), 0.21 eV higher; In–V (3.55 Å), 0.22 eV higher; In–V (3.60 Å), 0.61 eV higher.", "The remaining notes are on the crystal's structure and ground state.", "The crystal lies 57 meV per atom above another structure of this formula, a measured one (COD 2106117) in space group Cmcm."]}, "run_times": {"this_property": ["The learned potential PET-OMat, relaxations of a supercell with an antisite pair (96 atoms, 4 defect positions): 85 s on 16 vCPUs (AMD EPYC).", "r²SCAN relaxation in a fixed cell, 5 runs (96 atoms, 9 k-points): from 59 s to 91 s (both of those: 7 steps) on 16 vCPUs (AMD EPYC), summing to 6.2 min.", "r²SCAN single point, 9 runs (96 atoms): from 66 s to 2.1 min (both of those: 9 k-points, spin-polarised) on 16 vCPUs, summing to 13 min.", "r²SCAN single point, 2 runs (12 atoms): 8 s (72 k-points) and 11 s (128 k-points) on 4 vCPUs (AMD EPYC).", "Together these used 5.5 vCPU-hours.", "Its runs, timed or not, include those on the perfect crystal."]}}